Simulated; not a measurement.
{"formula": "La2CoPd3Ge4", "space_group": "P4mm", "property": "orbital make-up of the electronic states", "method": {"name": "r²SCAN, with Löwdin's projections of the states", "program": "our DFT code", "known_error": "In our tests on 61 crystals, our DFT code and VASP agreed within 0.05 eV on a centre and 1 point on a share nine times in ten, but another choice of orbitals often changes a share by 10 to 60% of itself, and typically moves a centre by 0.1 eV, or by 0.3 for an early metal's d and 0.7 for a metal's p."}, "notes": ["Our DFT code projects the states on free atoms' orbitals, made orthogonal by Löwdin's method, and our own script averages over energy, so counts and shares are approximate.", "A shell's centre is the mean energy of the middle 80% of its filled states, over all its element's atoms, and its marks are the means around their 10% and 90% points. Its count includes its share of the bonds, so a formally empty shell has one too.", "Energies are from the Fermi level, and states are counted down to −12 eV, or −17 for La 5d, Ge 4s and Ge 4p. A shell may have gaps between its marks, so its centre is a mean and needn't be a level. Weight in a distant band can pull a mark far out, and the centre too.", "Densities of states are of both spins, and are converged to about 5%, except beside narrow peaks and in dips. Those at the Fermi level are averaged over about 0.1 eV, so beside a steep edge they take in its tail.", "The rest of the states lies in shells that aren't named, such as most elements' outer s, or in no orbital, as between the atoms. Most metals' empty p shells aren't projected on, so their neighbours' counts and shares take in part of that weight.", "The d shell of La is wide enough to take in part of the neighbours' states, so its weight in the filled states and at the Fermi level can be too high.", "The f shell of La is empty in the free atom, so its count is mixed in from other states, and its weight in the filled states and at the Fermi level depends much on the projection.", "The remaining notes are on the crystal's structure and ground state.", "r²SCAN puts the magnetic metals Cr, Fe and Co too low in energy beside many of their compounds, so one that has been made can seem unstable, most of all where that element is among its competing phases."], "structure": {"cell": {"a": 4.339, "c": 9.927}, "sites": [["La", "1a", 0, 0, 0], ["La", "1b", 0.5, 0.5, 0.4883], ["Co", "1a", 0, 0, 0.361], ["Pd", "1b", 0.5, 0.5, 0.1239], ["Pd", "2c", 0.5, 0, 0.7397], ["Ge", "1a", 0, 0, 0.5975], ["Ge", "1b", 0.5, 0.5, 0.8715], ["Ge", "2c", 0.5, 0, 0.2562]], "relaxed_in": "r²SCAN", "starting_structure": "a calculated one, made by putting other elements into a structure from the Materials Project or the Crystallography Open Database and relaxing it with the learned potential PET-OMat"}, "values": {"filled_shells": {"La 5d": {"electrons_per_atom": 2.2, "centre_eV": -2.61, "lower_mark_eV": -8.0, "upper_mark_eV": -0.3}, "La 4f": {"electrons_per_atom": 0.2, "centre_eV": -1.94, "lower_mark_eV": -5.3, "upper_mark_eV": -0.2}, "Co 3d": {"electrons_per_atom": 8.0, "centre_eV": -1.42, "lower_mark_eV": -2.9, "upper_mark_eV": -0.5}, "Pd 4d": {"electrons_per_atom": 9.2, "centre_eV": -3.54, "lower_mark_eV": -5.0, "upper_mark_eV": -1.9}, "Ge 4s": {"electrons_per_atom": 1.4, "centre_eV": -8.8, "lower_mark_eV": -10.2, "upper_mark_eV": -3.8}, "Ge 4p": {"electrons_per_atom": 2.8, "centre_eV": -3.07, "lower_mark_eV": -5.9, "upper_mark_eV": -0.5}}, "states_at_the_fermi_level_per_eV_per_atom": 0.61, "mean_states_per_eV_per_atom_in_ranges_from_the_fermi_level": {"−1.5 to 0 eV": 0.75, "−0.3 to 0 eV": 0.67, "0 to 0.3 eV": 0.57, "0 to 1.5 eV": 0.42}, "shares_at_the_fermi_level_percent": {"Ge 4p": 32, "La 5d": 25, "Co 3d": 17, "Pd 4d": 16, "La 4f": 3, "Ge 4s": 2, "the rest": 5}, "states_at_the_fermi_level_per_eV_per_atom_of_its_element": {"La 5d": 0.76, "La 4f": 0.084, "Co 3d": 1.03, "Pd 4d": 0.33, "Ge 4s": 0.031, "Ge 4p": 0.49}}, "ground_state": {"method": "r²SCAN", "program": "our DFT code", "energy_above_hull_meV_per_atom": 16, "magnetic_order": "none"}, "notes_on_the_results": {"notes": ["Within 1.5 eV of the Fermi level the density of states, per eV and atom and averaged over about 0.1 eV, is highest (1.25) at −0.85 eV. It stays above half of that from −1.03 to −0.08 eV. Within 1.5 eV of the Fermi level it is lowest (0.29) at +1.45 eV."]}, "run_times": {"this_property": ["Our DFT code, r²SCAN single point with density of states (10 atoms, 256 k-points, 1,575-point k-mesh for the density of states): 31 s on 16 vCPUs (AMD EPYC)."]}}